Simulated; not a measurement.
{"formula": "SrAlSiN3", "space_group": "P2_1", "property": "orbital make-up of the electronic states", "method": {"name": "r²SCAN, with Löwdin's projections of the states", "program": "our DFT code", "known_error": "In our tests on 61 crystals, our DFT code and VASP agreed within 0.05 eV on a centre and 1 point on a share nine times in ten, but another choice of orbitals often changes a share by 10 to 60% of itself, and typically moves a centre by 0.1 eV, or by 0.3 for an early metal's d and 0.7 for a metal's p."}, "notes": ["Our DFT code projects the states on free atoms' orbitals, made orthogonal by Löwdin's method, and our own script averages over energy, so counts and shares are approximate.", "A shell's centre is the mean energy of the middle 80% of its filled states, over all its element's atoms, and its marks are the means around their 10% and 90% points. Its count includes its share of the bonds, so a formally empty shell has one too.", "What a shell has below the lowest energy that is counted, as in the 2s bands of N, O and F, is left out, so its count can be short.", "Energies are from the valence-band top, and states are counted down to −12 eV. A shell may have gaps between its marks, so its centre is a mean and needn't be a level. Weight in a distant band can pull a mark far out, and the centre too.", "The shares of the highest filled and the lowest empty state are means over any states that are degenerate with them. Those within 0.3 eV can differ, since a flatter band nearby can outweigh that state.", "The rest of the states lies in shells that aren't named, such as most elements' outer s, or in no orbital, as between the atoms. Most metals' empty p shells aren't projected on, so their neighbours' counts and shares take in part of that weight.", "The empty d shell of Sr is projected on for the shares, and not for the counts.", "The d shell of Sr is wide enough to take in part of the neighbours' states, so its weight in the filled states can be too high.", "The remaining notes are on the crystal's structure and ground state.", "The gap in r²SCAN is typically 20 to 30% too narrow, by our tests."], "structure": {"cell": {"a": 5.692, "b": 5.16, "c": 5.725, "beta": 119.35}, "sites": [["Sr", "2a", 0.1835, 0, 0.1891], ["Al", "2a", 0.4737, 0.982, 0.8266], ["Si", "2a", 0.1708, 0.4875, 0.5277], ["N", "2a", 0.1386, 0.1572, 0.6033], ["N", "2a", 0.2831, 0.5005, 0.2996], ["N", "2a", 0.3825, 0.6331, 0.8354]], "relaxed_in": "r²SCAN", "starting_structure": "a calculated one from the Materials Project"}, "values": {"filled_shells": {"Al 3p": {"electrons_per_atom": 0.9, "centre_eV": -3.75, "lower_mark_eV": -6.2, "upper_mark_eV": -1.7}, "Si 3p": {"electrons_per_atom": 1.2, "centre_eV": -4.62, "lower_mark_eV": -6.6, "upper_mark_eV": -2.5}, "N 2p": {"electrons_per_atom": 4.6, "centre_eV": -2.89, "lower_mark_eV": -6.2, "upper_mark_eV": -0.9}}, "shares_within_0.3_eV_of_the_valence_band_top_percent": {"N 2p": 92, "Sr 4d": 3, "Al 3p": 1, "the rest": 3}, "shares_within_0.3_eV_of_the_conduction_band_bottom_percent": {"Sr 4d": 75, "Si 3p": 6, "N 2p": 5, "Al 3p": 5, "the rest": 9}, "shares_of_the_highest_filled_state_percent": {"N 2p": 96, "Sr 4d": 1, "the rest": 3}, "shares_of_the_lowest_empty_state_percent": {"Sr 4d": 68, "Al 3p": 11, "Si 3p": 11, "N 2p": 4, "the rest": 6}}, "ground_state": {"method": "r²SCAN", "program": "our DFT code", "energy_above_hull_meV_per_atom": 6, "magnetic_order": "none"}, "run_times": {"this_property": ["Our DFT code, r²SCAN single point with density of states, 2 runs (12 atoms, 5×5×5 k-mesh, 11×11×11 k-mesh for the density of states): 29 to 30 s each on 16 vCPUs (AMD EPYC).", "Of these, the runs added for the analysis of the shells (methods run: r²SCAN) used 7.7 vCPU-minutes.", "Of these, the runs added for the analysis of the band edges (methods run: r²SCAN) used 8.0 vCPU-minutes.", "A calculation may also rest on runs that weren't added for it."]}}